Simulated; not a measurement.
{"formula": "TmMo6S8", "space_group": "R-3", "property": "orbital make-up of the electronic states", "method": {"name": "r²SCAN, with Löwdin's projections of the states", "program": "our DFT code", "known_error": "In our tests on 61 crystals, our DFT code and VASP agreed within 0.05 eV on a centre and 1 point on a share nine times in ten, but another choice of orbitals often changes a share by 10 to 60% of itself, and typically moves a centre by 0.1 eV, or by 0.3 for an early metal's d and 0.7 for a metal's p."}, "notes": ["Our DFT code projects the states on free atoms' orbitals, made orthogonal by Löwdin's method, and our own script averages over energy, so counts and shares are approximate.", "A shell's centre is the mean energy of the middle 80% of its filled states, over all its element's atoms, and its marks are the means around their 10% and 90% points. Its count includes its share of the bonds, so a formally empty shell has one too.", "Energies are from the Fermi level, and states are counted down to −17 eV. A shell may have gaps between its marks, so its centre is a mean and needn't be a level. Weight in a distant band can pull a mark far out, and the centre too.", "Densities of states are of both spins, and are converged to about 5%, except beside narrow peaks and in dips. Those at the Fermi level are averaged over about 0.1 eV, so beside a steep edge they take in its tail.", "The rest of the states lies in shells that aren't named, such as most elements' outer s, or in no orbital, as between the atoms. Most metals' empty p shells aren't projected on, so their neighbours' counts and shares take in part of that weight.", "The d shell of Tm is wide enough to take in part of the neighbours' states, so its weight in the filled states and at the Fermi level can be too high.", "The remaining notes are on the crystal's structure and ground state.", "Tm is calculated as trivalent, with its 4f electrons held in the core, so their moment and levels are left out. Its PAW file is pslibrary's, regenerated with an added f projector that was set by agreement with VASP."], "values": {"filled_shells": {"Tm 5d": {"electrons_per_atom": 1.7, "centre_eV": null, "lower_mark_eV": null, "upper_mark_eV": -0.8}, "Mo 4d": {"electrons_per_atom": 5.2, "centre_eV": -2.65, "lower_mark_eV": -7.0, "upper_mark_eV": -0.5}, "S 3p": {"electrons_per_atom": 4.5, "centre_eV": -3.97, "lower_mark_eV": -6.0, "upper_mark_eV": -1.6}}, "states_at_the_fermi_level_per_eV_per_atom": 0.37, "mean_states_per_eV_per_atom_in_ranges_from_the_fermi_level": {"−1.5 to 0 eV": 0.73, "−0.3 to 0 eV": 0.59, "0 to 0.3 eV": 0.22, "0 to 1.5 eV": 0.11}, "shares_at_the_fermi_level_percent": {"Mo 4d": 69, "S 3p": 24, "Tm 5d": 2, "the rest": 4}, "states_at_the_fermi_level_per_eV_per_atom_of_its_element": {"Tm 5d": 0.13, "Mo 4d": 0.63, "S 3p": 0.17}}, "structure": {"cell": {"a": 9.117, "c": 11.253}, "sites": [["Tm", "3a", 0, 0, 0], ["Mo", "18f", 0.0186, 0.1761, 0.4018], ["S", "6c", 0, 0, 0.2364], ["S", "18f", 0.0034, 0.6213, 0.7486]], "relaxed_in": "r²SCAN", "starting_structure": "a calculated one from the Materials Project"}, "ground_state": {"method": "r²SCAN", "program": "our DFT code", "energy_above_hull_meV_per_atom": 0, "magnetic_order_without_4f_moments": "none"}, "notes_on_the_results": {"notes": ["Part of Tm 5d lies far down, among the s bands, which pull its lower mark down to −13.3 eV, and can pull its centre too, which comes out at −4.84 eV, so neither is given as a value.", "Within 1.5 eV of the Fermi level the density of states, per eV and atom and averaged over about 0.1 eV, is highest (0.98) at −1.40 eV. It stays above half of that from −1.53 to −0.43 eV, which reaches beyond those 1.5 eV. Unaveraged, it is under 0.002, as in a gap or a very light band, from about +0.23 to +1.33 eV.", "The remaining notes are on the crystal's structure and ground state.", "The ground state's Fermi level lies about 0.2 eV below a gap of about 1.1 eV, with 1 hole between them for every 15 atoms."]}, "run_times": {"this_property": ["Our DFT code, r²SCAN single point with density of states (15 atoms, 6×6×6 k-mesh, 10×10×10 k-mesh for the density of states): 29 s on 16 vCPUs (AMD EPYC)."]}}